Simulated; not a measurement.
{"material": "amorphous La₀.₆Mg₀.₄O₁.₃ on GaN", "family": "amorphous insulators on GaN and silicon carbide", "design": {"channel": "GaN", "host": "La", "guest": "Mg", "share": 0.4, "nitrogen": 0}, "what": "one periodic stack of amorphous La₀.₆Mg₀.₄O₁.₃ and GaN(0001), with two interfaces", "formula": "Ga120La28Mg19H18N120O70", "method": "Quenched from the melt with the learned potential PET-MAD, and partly relaxed in r²SCAN with the channel's inner planes held. The barriers use this stack's line-up, HSE06 edges for the channel, and dielectric-dependent PBE0 edges for the vibrating glass. The channel is two mirrored halves, whose backs are capped with hydrogen and face each other across a gap.", "check_against_measurements": {"summary": "Barriers for holes were compared with 18 photoemission values from three groups, mostly of simple oxides on GaN. A change of insulator within one group's values was 0.63 eV off, against 1.03 eV for predicting no change, but among the metal oxides alone it was hardly better than predicting no change. Barriers for electrons failed the same check (1.6 eV off, no better than no change), and oxynitrides, the interface's own dipole and the other properties are unchecked.", "properties": {"barrier for holes": {"bar": "missed, with an error in a change of 0.63 eV, where 0.5 was allowed and predicting no change gives 1.03", "least_change_taken_as_resolved": "0.65 eV"}}, "failed": {"barrier for electrons": "an error in a change of 1.63 eV, against a bar of 0.50 and 1.60 for predicting no change"}}, "known_limit": "Against 12 measured cases on GaN and SiC, ten of this method's conduction edges were within about 0.8 eV, as often high as low. MgO's was about 3 eV too low, and that of an oxide of Al and Ti 1.5 eV too high. So a change in the barrier for electrons between insulators was no better than predicting none.", "caveats": ["By our own rule, a cell is partly crystallised if its cations' strongest Bragg peak is over half a perfect crystal's. Glassy ones have 0.15 to 0.4 of it, and some lie between.", "The hybrid's gaps of these glasses can miss those of real films by about 2 eV either way. Silica's is 9.9 eV against a measured 8.9 (Afanas'ev and Stesmans, 2000), and MgO's barriers on GaN are 2.3 eV for holes and 0.1 for electrons, against a measured 1.2 and 2.8 (Supardan and colleagues, 2019)."], "against_photoemission": "This very pair wasn't compared. In the check's La₂O₃ on GaN, the barrier for holes is 0.97 eV below one group's measured value. This design may miss by another amount.", "quench_ps": 13.8, "partly_crystallised": false, "strongest_bragg_peak_of_the_cations": 0.16, "barriers_ev": {"electrons": 1.534, "holes": 0.631}, "r2scan_gap_at_one_k_point_ev": 2.239, "largest_force_left_ev_angstrom": 0.073, "structure_from_learned_potential": {"lattice_angstrom": [[9.567, 5.524, 0.0], [-9.567, 5.524, 0.0], [0.0, 0.0, 48.392]], "sites_fractional": [["Ga", 0.0012, 0.499, 0.5793], ["Ga", 0.1684, 0.8308, 0.5796], ["Ga", 0.9968, 0.9961, 0.5801], ["Ga", 0.171, 0.3323, 0.5811], ["Ga", 0.3327, 0.6655, 0.5812], ["Ga", 0.3362, 0.1689, 0.5719], ["Ga", 0.5053, 0.5053, 0.5808], ["Ga", 0.6712, 0.8359, 0.582], ["Ga", 0.5036, 0.9995, 0.5718], ["Ga", 0.6723, 0.3382, 0.5821], ["Ga", 0.8386, 0.6679, 0.5788], ["Ga", 0.8363, 0.1687, 0.5811], ["N", 0.1687, 0.6657, 0.5658], ["N", 0.3365, 0.0011, 0.5657], ["N", 0.1667, 0.1643, 0.5665], ["N", 0.3355, 0.4993, 0.5672], ["N", 0.5019, 0.8315, 0.5669], ["N", 0.5044, 0.3361, 0.5672], ["N", 0.6706, 0.6702, 0.5665], ["N", 0.8339, 0.0022, 0.5667], ["N", 0.669, 0.1696, 0.5669], ["N", 0.8343, 0.4988, 0.5659], ["N", 0.0047, 0.8357, 0.5658], ["N", 0.0041, 0.3317, 0.567], ["Ga", 0.1668, 0.6658, 0.5261], ["Ga", 0.3317, 0.9981, 0.5242], ["Ga", 0.1639, 0.1665, 0.5255], ["Ga", 0.3334, 0.4997, 0.5268], ["Ga", 0.5003, 0.83, 0.5257], ["Ga", 0.5035, 0.3367, 0.5258], ["Ga", 0.6675, 0.6676, 0.5265], ["Ga", 0.8328, 0.0, 0.5266], ["Ga", 0.6699, 0.1698, 0.5257], ["Ga", 0.8341, 0.5004, 0.5261], ["Ga", 0.0001, 0.8335, 0.526], ["Ga", 0.0007, 0.3333, 0.5266], ["N", 0.0, 0.5, 0.5129], ["N", 0.1667, 0.8333, 0.5129], ["N", 0.0, 0.0, 0.5129], ["N", 0.1667, 0.3333, 0.5129], ["N", 0.3333, 0.6667, 0.5129], ["N", 0.3333, 0.1667, 0.5129], ["N", 0.5, 0.5, 0.5129], ["N", 0.6667, 0.8333, 0.5129], ["N", 0.5, 0.0, 0.5129], ["N", 0.6667, 0.3333, 0.5129], ["N", 0.8333, 0.6667, 0.5129], ["N", 0.8333, 0.1667, 0.5129], ["Ga", 0.0, 0.5, 0.4725], ["Ga", 0.1667, 0.8333, 0.4725], ["Ga", 0.0, 0.0, 0.4725], ["Ga", 0.1667, 0.3333, 0.4725], ["Ga", 0.3333, 0.6667, 0.4725], ["Ga", 0.3333, 0.1667, 0.4725], ["Ga", 0.5, 0.5, 0.4725], ["Ga", 0.6667, 0.8333, 0.4725], ["Ga", 0.5, 0.0, 0.4725], ["Ga", 0.6667, 0.3333, 0.4725], ["Ga", 0.8333, 0.6667, 0.4725], ["Ga", 0.8333, 0.1667, 0.4725], ["N", 0.1667, 0.6667, 0.4592], ["N", 0.3333, 1.0, 0.4592], ["N", 0.1667, 0.1667, 0.4592], ["N", 0.3333, 0.5, 0.4592], ["N", 0.5, 0.8333, 0.4592], ["N", 0.5, 0.3333, 0.4592], ["N", 0.6667, 0.6667, 0.4592], ["N", 0.8333, 1.0, 0.4592], ["N", 0.6667, 0.1667, 0.4592], ["N", 0.8333, 0.5, 0.4592], ["N", 0.0, 0.8333, 0.4592], ["N", 1.0, 0.3333, 0.4592], ["Ga", 0.1667, 0.6667, 0.4188], ["Ga", 0.3333, 1.0, 0.4188], ["Ga", 0.1667, 0.1667, 0.4188], ["Ga", 0.3333, 0.5, 0.4188], ["Ga", 0.5, 0.8333, 0.4188], ["Ga", 0.5, 0.3333, 0.4188], ["Ga", 0.6667, 0.6667, 0.4188], ["Ga", 0.8333, 1.0, 0.4188], ["Ga", 0.6667, 0.1667, 0.4188], ["Ga", 0.8333, 0.5, 0.4188], ["Ga", 0.0, 0.8333, 0.4188], ["Ga", 1.0, 0.3333, 0.4188], ["N", 0.0, 0.5, 0.4056], ["N", 0.1667, 0.8333, 0.4056], ["N", 0.0, 0.0, 0.4056], ["N", 0.1667, 0.3333, 0.4056], ["N", 0.3333, 0.6667, 0.4056], ["N", 0.3333, 0.1667, 0.4056], ["N", 0.5, 0.5, 0.4056], ["N", 0.6667, 0.8333, 0.4056], ["N", 0.5, 0.0, 0.4056], ["N", 0.6667, 0.3333, 0.4056], ["N", 0.8333, 0.6667, 0.4056], ["N", 0.8333, 0.1667, 0.4056], ["Ga", 0.0, 0.5, 0.3651], ["Ga", 0.1667, 0.8333, 0.3651], ["Ga", 0.0, 0.0, 0.3651], ["Ga", 0.1667, 0.3333, 0.3651], ["Ga", 0.3333, 0.6667, 0.3651], ["Ga", 0.3333, 0.1667, 0.3651], ["Ga", 0.5, 0.5, 0.3651], ["Ga", 0.6667, 0.8333, 0.3651], ["Ga", 0.5, 0.0, 0.3651], ["Ga", 0.6667, 0.3333, 0.3651], ["Ga", 0.8333, 0.6667, 0.3651], ["Ga", 0.8333, 0.1667, 0.3651], ["N", 0.1667, 0.6667, 0.3519], ["N", 0.3333, 1.0, 0.3519], ["N", 0.1667, 0.1667, 0.3519], ["N", 0.3333, 0.5, 0.3519], ["N", 0.5, 0.8333, 0.3519], ["N", 0.5, 0.3333, 0.3519], ["N", 0.6667, 0.6667, 0.3519], ["N", 0.8333, 1.0, 0.3519], ["N", 0.6667, 0.1667, 0.3519], ["N", 0.8333, 0.5, 0.3519], ["N", 0.0, 0.8333, 0.3519], ["N", 1.0, 0.3333, 0.3519], ["H", 0.3333, 1.0, 0.3308], ["H", 0.1667, 0.1667, 0.3308], ["H", 0.3333, 0.5, 0.3308], ["H", 0.5, 0.8333, 0.3308], ["H", 0.6667, 0.6667, 0.3308], ["H", 0.6667, 0.1667, 0.3308], ["H", 0.8333, 0.5, 0.3308], ["H", 0.0, 0.8333, 0.3308], ["H", 1.0, 0.3333, 0.3308], ["Ga", 0.0037, 0.5055, 0.9997], ["Ga", 0.1656, 0.8334, 0.999], ["Ga", 0.9966, 0.9908, 0.0029], ["Ga", 0.1609, 0.3307, 0.9971], ["Ga", 0.3297, 0.6647, 0.9981], ["Ga", 0.3368, 0.1747, 0.9978], ["Ga", 0.4969, 0.5019, 0.9983], ["Ga", 0.6682, 0.8347, 0.008], ["Ga", 0.4948, 0.9959, 0.0016], ["Ga", 0.6753, 0.3318, 0.0015], ["Ga", 0.8329, 0.6639, 0.0009], ["Ga", 0.8338, 0.165, 0.9997], ["N", 0.1702, 0.6712, 0.0134], ["N", 0.3302, 0.0034, 0.0125], ["N", 0.1652, 0.1659, 0.0119], ["N", 0.3281, 0.496, 0.0118], ["N", 0.4977, 0.8296, 0.0136], ["N", 0.5062, 0.3384, 0.0119], ["N", 0.665, 0.6654, 0.0135], ["N", 0.8337, 0.0022, 0.0151], ["N", 0.6661, 0.1606, 0.0138], ["N", 0.8367, 0.5004, 0.0142], ["N", 0.0, 0.8271, 0.0145], ["N", 0.9979, 0.3333, 0.0124], ["Ga", 0.1671, 0.6675, 0.0534], ["Ga", 0.3318, 0.0006, 0.0532], ["Ga", 0.1678, 0.168, 0.053], ["Ga", 0.3322, 0.4992, 0.0527], ["Ga", 0.4974, 0.8323, 0.0546], ["Ga", 0.5006, 0.3338, 0.053], ["Ga", 0.6663, 0.6641, 0.0545], ["Ga", 0.8349, 0.0024, 0.0553], ["Ga", 0.6671, 0.166, 0.054], ["Ga", 0.8345, 0.5, 0.054], ["Ga", 0.0007, 0.8319, 0.0543], ["Ga", 0.0005, 0.3339, 0.053], ["N", 0.0, 0.5, 0.0669], ["N", 0.1667, 0.8333, 0.0669], ["N", 0.0, 0.0, 0.0669], ["N", 0.1667, 0.3333, 0.0669], ["N", 0.3333, 0.6667, 0.0669], ["N", 0.3333, 0.1667, 0.0669], ["N", 0.5, 0.5, 0.0669], ["N", 0.6667, 0.8333, 0.0669], ["N", 0.5, 0.0, 0.0669], ["N", 0.6667, 0.3333, 0.0669], ["N", 0.8333, 0.6667, 0.0669], ["N", 0.8333, 0.1667, 0.0669], ["Ga", 0.0, 0.5, 0.1073], ["Ga", 0.1667, 0.8333, 0.1073], ["Ga", 0.0, 0.0, 0.1073], ["Ga", 0.1667, 0.3333, 0.1073], ["Ga", 0.3333, 0.6667, 0.1073], ["Ga", 0.3333, 0.1667, 0.1073], ["Ga", 0.5, 0.5, 0.1073], ["Ga", 0.6667, 0.8333, 0.1073], ["Ga", 0.5, 0.0, 0.1073], ["Ga", 0.6667, 0.3333, 0.1073], ["Ga", 0.8333, 0.6667, 0.1073], ["Ga", 0.8333, 0.1667, 0.1073], ["N", 0.1667, 0.6667, 0.1206], ["N", 0.3333, 1.0, 0.1206], ["N", 0.1667, 0.1667, 0.1206], ["N", 0.3333, 0.5, 0.1206], ["N", 0.5, 0.8333, 0.1206], ["N", 0.5, 0.3333, 0.1206], ["N", 0.6667, 0.6667, 0.1206], ["N", 0.8333, 1.0, 0.1206], ["N", 0.6667, 0.1667, 0.1206], ["N", 0.8333, 0.5, 0.1206], ["N", 0.0, 0.8333, 0.1206], ["N", 1.0, 0.3333, 0.1206], ["Ga", 0.1667, 0.6667, 0.161], ["Ga", 0.3333, 1.0, 0.161], ["Ga", 0.1667, 0.1667, 0.161], ["Ga", 0.3333, 0.5, 0.161], ["Ga", 0.5, 0.8333, 0.161], ["Ga", 0.5, 0.3333, 0.161], ["Ga", 0.6667, 0.6667, 0.161], ["Ga", 0.8333, 1.0, 0.161], ["Ga", 0.6667, 0.1667, 0.161], ["Ga", 0.8333, 0.5, 0.161], ["Ga", 0.0, 0.8333, 0.161], ["Ga", 1.0, 0.3333, 0.161], ["N", 0.0, 0.5, 0.1742], ["N", 0.1667, 0.8333, 0.1742], ["N", 0.0, 0.0, 0.1742], ["N", 0.1667, 0.3333, 0.1742], ["N", 0.3333, 0.6667, 0.1742], ["N", 0.3333, 0.1667, 0.1742], ["N", 0.5, 0.5, 0.1742], ["N", 0.6667, 0.8333, 0.1742], ["N", 0.5, 0.0, 0.1742], ["N", 0.6667, 0.3333, 0.1742], ["N", 0.8333, 0.6667, 0.1742], ["N", 0.8333, 0.1667, 0.1742], ["Ga", 0.0, 0.5, 0.2147], ["Ga", 0.1667, 0.8333, 0.2147], ["Ga", 0.0, 0.0, 0.2147], ["Ga", 0.1667, 0.3333, 0.2147], ["Ga", 0.3333, 0.6667, 0.2147], ["Ga", 0.3333, 0.1667, 0.2147], ["Ga", 0.5, 0.5, 0.2147], ["Ga", 0.6667, 0.8333, 0.2147], ["Ga", 0.5, 0.0, 0.2147], ["Ga", 0.6667, 0.3333, 0.2147], ["Ga", 0.8333, 0.6667, 0.2147], ["Ga", 0.8333, 0.1667, 0.2147], ["N", 0.1667, 0.6667, 0.2279], ["N", 0.3333, 1.0, 0.2279], ["N", 0.1667, 0.1667, 0.2279], ["N", 0.3333, 0.5, 0.2279], ["N", 0.5, 0.8333, 0.2279], ["N", 0.5, 0.3333, 0.2279], ["N", 0.6667, 0.6667, 0.2279], ["N", 0.8333, 1.0, 0.2279], ["N", 0.6667, 0.1667, 0.2279], ["N", 0.8333, 0.5, 0.2279], ["N", 0.0, 0.8333, 0.2279], ["N", 1.0, 0.3333, 0.2279], ["H", 0.3333, 1.0, 0.249], ["H", 0.1667, 0.1667, 0.249], ["H", 0.3333, 0.5, 0.249], ["H", 0.5, 0.8333, 0.249], ["H", 0.6667, 0.6667, 0.249], ["H", 0.6667, 0.1667, 0.249], ["H", 0.8333, 0.5, 0.249], ["H", 0.0, 0.8333, 0.249], ["H", 1.0, 0.3333, 0.249], ["Mg", 0.458, 0.6559, 0.8252], ["O", 0.2358, 0.8258, 0.7139], ["O", 0.3043, 0.8263, 0.9065], ["O", 0.8517, 0.6738, 0.6165], ["La", 0.817, 0.2228, 0.8359], ["La", 0.7395, 0.9444, 0.781], ["O", 0.3063, 0.5685, 0.7493], ["O", 0.6335, 0.8065, 0.9174], ["Mg", 0.9276, 0.7831, 0.6871], ["O", 0.175, 0.3121, 0.6194], ["O", 0.1544, 0.7, 0.8465], ["O", 0.5858, 0.1459, 0.9136], ["Mg", 0.0309, 0.839, 0.6345], ["O", 0.8749, 0.6258, 0.8212], ["La", 0.5892, 0.9518, 0.8919], ["O", 0.4258, 0.008, 0.8566], ["O", 0.5743, 0.8598, 0.7461], ["O", 0.9923, 0.1834, 0.6614], ["O", 0.8303, 0.1737, 0.6189], ["La", 0.2323, 0.573, 0.8786], ["O", 0.8022, 0.3995, 0.6733], ["O", 0.2645, 0.5036, 0.833], ["O", 0.6353, 0.0597, 0.8065], ["O", 0.3746, 0.7581, 0.8026], ["Mg", 0.1839, 0.6069, 0.8147], ["O", 0.0935, 0.9729, 0.6681], ["O", 0.6105, 0.5978, 0.7426], ["La", 0.6506, 0.4536, 0.6989], ["O", 0.9321, 0.1296, 0.7611], ["La", 0.9166, 0.5944, 0.8693], ["La", 0.6469, 0.4519, 0.9397], ["O", 0.9404, 0.9422, 0.9674], ["O", 0.4865, 0.1978, 0.6757], ["O", 0.2647, 0.9778, 0.7778], ["Mg", 0.4992, 0.6708, 0.7616], ["O", 0.5005, 0.7798, 0.8571], ["Mg", 0.2406, 0.8664, 0.8712], ["La", 0.9571, 0.8111, 0.934], ["O", 0.2712, 0.2121, 0.8692], ["O", 0.8156, 0.6434, 0.9635], ["O", 0.7319, 0.6849, 0.6715], ["O", 0.9913, 0.4021, 0.8114], ["O", 0.1858, 0.8384, 0.6164], ["Mg", 0.189, 0.6912, 0.9408], ["La", 0.3522, 0.0259, 0.9348], ["La", 0.9375, 0.1313, 0.7058], ["O", 0.509, 0.3898, 0.9007], ["O", 0.1683, 0.1599, 0.7193], ["La", 0.2872, 0.0468, 0.6979], ["O", 0.8323, 0.1449, 0.9601], ["O", 0.385, 0.5566, 0.9077], ["O", 0.5989, 0.7112, 0.7961], ["O", 0.8729, 0.6261, 0.7157], ["O", 0.4995, 0.522, 0.9602], ["O", 0.098, 0.3395, 0.8973], ["La", 0.0758, 0.3837, 0.7658], ["Mg", 0.9849, 0.1085, 0.9495], ["Mg", 0.0159, 0.3404, 0.6371], ["Mg", 0.8235, 0.0129, 0.639], ["La", 0.6545, 0.5364, 0.8016], ["O", 0.8545, 0.8788, 0.7162], ["Mg", 0.8561, 0.5184, 0.6374], ["O", 0.3377, 0.6821, 0.9608], ["O", 0.0346, 0.531, 0.9623], ["Mg", 0.159, 0.6642, 0.6351], ["O", 0.1616, 0.8386, 0.9597], ["O", 0.0, 0.4935, 0.6169], ["Mg", 0.4733, 0.9099, 0.8287], ["O", 0.3257, 0.6641, 0.6185], ["O", 0.6824, 0.8417, 0.6195], ["La", 0.6275, 0.7853, 0.6995], ["La", 0.6606, 0.1868, 0.6536], ["O", 0.4724, 0.2632, 0.7349], ["Mg", 0.661, 0.1407, 0.9505], ["La", 0.2796, 0.3046, 0.8239], ["La", 0.5066, 0.2482, 0.8651], ["O", 0.7903, 0.6326, 0.9031], ["O", 0.52, 0.5214, 0.6181], ["La", 0.9626, 0.3663, 0.9315], ["O", 0.0109, 0.361, 0.7215], ["O", 0.527, 0.5216, 0.8406], ["La", 0.3007, 0.7933, 0.7574], ["O", 0.8093, 0.0642, 0.8666], ["O", 0.3555, 0.2046, 0.9596], ["Mg", 0.9117, 0.5093, 0.7953], ["O", 0.0714, 0.0621, 0.9184], ["O", 0.0116, 0.6859, 0.6609], ["O", 0.7175, 0.3232, 0.9644], ["O", 0.7514, 0.3564, 0.859], ["La", 0.0725, 0.8479, 0.814], ["O", 0.9895, 0.9877, 0.6179], ["O", 0.0781, 0.0645, 0.8192], ["La", 0.2808, 0.3195, 0.9211], ["La", 0.3471, 0.5083, 0.6471], ["Mg", 0.8219, 0.7252, 0.7427], ["La", 0.104, 0.0601, 0.7639], ["La", 0.0287, 0.0627, 0.8717], ["O", 0.6847, 0.3441, 0.6193], ["La", 0.5247, 0.1852, 0.7764], ["O", 0.4551, 0.5124, 0.69], ["O", 0.0571, 0.8638, 0.8671], ["O", 0.2365, 0.301, 0.7753], ["Mg", 0.4791, 0.6697, 0.9412], ["Mg", 0.1111, 0.1297, 0.6433], ["O", 0.731, 0.3901, 0.7798], ["La", 0.5936, 0.6319, 0.8835], ["O", 0.477, 0.2827, 0.8126], ["O", 0.1262, 0.304, 0.9588], ["O", 0.0945, 0.6325, 0.7796], ["O", 0.0491, 0.5755, 0.9061], ["La", 0.0443, 0.5685, 0.6985], ["O", 0.9077, 0.834, 0.7766], ["O", 0.4915, 0.9949, 0.9639], ["La", 0.3536, 0.3902, 0.7303], ["O", 0.7155, 0.9973, 0.6758], ["O", 0.1476, 0.5128, 0.6624], ["Mg", 0.6929, 0.6798, 0.6321]]}, "structure_after_r2scan": {"lattice_angstrom": [[9.567, 5.524, 0.0], [-9.567, 5.524, 0.0], [0.0, 0.0, 48.392]], "sites_fractional": [["Ga", 0.9999, 0.4984, 0.5794], ["Ga", 0.167, 0.8302, 0.5799], ["Ga", 0.9955, 0.9952, 0.5803], ["Ga", 0.1695, 0.3316, 0.5813], ["Ga", 0.3317, 0.6659, 0.5815], ["Ga", 0.3354, 0.1689, 0.5726], ["Ga", 0.5037, 0.5048, 0.5809], ["Ga", 0.6706, 0.8355, 0.5818], ["Ga", 0.503, 0.9994, 0.5725], ["Ga", 0.6712, 0.3379, 0.5821], ["Ga", 0.8372, 0.667, 0.579], ["Ga", 0.8349, 0.168, 0.5813], ["N", 0.1677, 0.6657, 0.566], ["N", 0.3354, 0.0007, 0.5659], ["N", 0.1657, 0.1638, 0.5666], ["N", 0.334, 0.4993, 0.5673], ["N", 0.5012, 0.8314, 0.5669], ["N", 0.5032, 0.3359, 0.567], ["N", 0.6696, 0.6696, 0.5665], ["N", 0.8334, 0.002, 0.5666], ["N", 0.6682, 0.1693, 0.5668], ["N", 0.8338, 0.4988, 0.5658], ["N", 0.0035, 0.8349, 0.5659], ["N", 0.003, 0.3314, 0.567], ["Ga", 0.1666, 0.6658, 0.5264], ["Ga", 0.3317, 0.9982, 0.5247], ["Ga", 0.1638, 0.1664, 0.5258], ["Ga", 0.3331, 0.4998, 0.5271], ["Ga", 0.5003, 0.8301, 0.526], ["Ga", 0.5032, 0.3367, 0.526], ["Ga", 0.6675, 0.6675, 0.5267], ["Ga", 0.8328, 0.0001, 0.5268], ["Ga", 0.6696, 0.1696, 0.526], ["Ga", 0.834, 0.5005, 0.5263], ["Ga", 0.9999, 0.8333, 0.5263], ["Ga", 0.0007, 0.3333, 0.5268], ["N", 0.0, 0.5, 0.5129], ["N", 0.1667, 0.8333, 0.5129], ["N", 0.0, 0.0, 0.5129], ["N", 0.1667, 0.3333, 0.5129], ["N", 0.3333, 0.6667, 0.5129], ["N", 0.3333, 0.1667, 0.5129], ["N", 0.5, 0.5, 0.5129], ["N", 0.6667, 0.8333, 0.5129], ["N", 0.5, 0.0, 0.5129], ["N", 0.6667, 0.3333, 0.5129], ["N", 0.8333, 0.6667, 0.5129], ["N", 0.8333, 0.1667, 0.5129], ["Ga", 0.0, 0.5, 0.4725], ["Ga", 0.1667, 0.8333, 0.4725], ["Ga", 0.0, 0.0, 0.4725], ["Ga", 0.1667, 0.3333, 0.4725], ["Ga", 0.3333, 0.6667, 0.4725], ["Ga", 0.3333, 0.1667, 0.4725], ["Ga", 0.5, 0.5, 0.4725], ["Ga", 0.6667, 0.8333, 0.4725], ["Ga", 0.5, 0.0, 0.4725], ["Ga", 0.6667, 0.3333, 0.4725], ["Ga", 0.8333, 0.6667, 0.4725], ["Ga", 0.8333, 0.1667, 0.4725], ["N", 0.1667, 0.6667, 0.4592], ["N", 0.3333, 1.0, 0.4592], ["N", 0.1667, 0.1667, 0.4592], ["N", 0.3333, 0.5, 0.4592], ["N", 0.5, 0.8333, 0.4592], ["N", 0.5, 0.3333, 0.4592], ["N", 0.6667, 0.6667, 0.4592], ["N", 0.8333, 1.0, 0.4592], ["N", 0.6667, 0.1667, 0.4592], ["N", 0.8333, 0.5, 0.4592], ["N", 0.0, 0.8333, 0.4592], ["N", 1.0, 0.3333, 0.4592], ["Ga", 0.1667, 0.6667, 0.4188], ["Ga", 0.3333, 1.0, 0.4188], ["Ga", 0.1667, 0.1667, 0.4188], ["Ga", 0.3333, 0.5, 0.4188], ["Ga", 0.5, 0.8333, 0.4188], ["Ga", 0.5, 0.3333, 0.4188], ["Ga", 0.6667, 0.6667, 0.4188], ["Ga", 0.8333, 1.0, 0.4188], ["Ga", 0.6667, 0.1667, 0.4188], ["Ga", 0.8333, 0.5, 0.4188], ["Ga", 0.0, 0.8333, 0.4188], ["Ga", 1.0, 0.3333, 0.4188], ["N", 0.0, 0.5, 0.4056], ["N", 0.1667, 0.8333, 0.4056], ["N", 0.0, 0.0, 0.4056], ["N", 0.1667, 0.3333, 0.4056], ["N", 0.3333, 0.6667, 0.4056], ["N", 0.3333, 0.1667, 0.4056], ["N", 0.5, 0.5, 0.4056], ["N", 0.6667, 0.8333, 0.4056], ["N", 0.5, 0.0, 0.4056], ["N", 0.6667, 0.3333, 0.4056], ["N", 0.8333, 0.6667, 0.4056], ["N", 0.8333, 0.1667, 0.4056], ["Ga", 0.0, 0.5, 0.3651], ["Ga", 0.1667, 0.8333, 0.3651], ["Ga", 0.0, 0.0, 0.3651], ["Ga", 0.1667, 0.3333, 0.3651], ["Ga", 0.3333, 0.6667, 0.3651], ["Ga", 0.3333, 0.1667, 0.3651], ["Ga", 0.5, 0.5, 0.3651], ["Ga", 0.6667, 0.8333, 0.3651], ["Ga", 0.5, 0.0, 0.3651], ["Ga", 0.6667, 0.3333, 0.3651], ["Ga", 0.8333, 0.6667, 0.3651], ["Ga", 0.8333, 0.1667, 0.3651], ["N", 0.1667, 0.6667, 0.3519], ["N", 0.3333, 1.0, 0.3519], ["N", 0.1667, 0.1667, 0.3519], ["N", 0.3333, 0.5, 0.3519], ["N", 0.5, 0.8333, 0.3519], ["N", 0.5, 0.3333, 0.3519], ["N", 0.6667, 0.6667, 0.3519], ["N", 0.8333, 1.0, 0.3519], ["N", 0.6667, 0.1667, 0.3519], ["N", 0.8333, 0.5, 0.3519], ["N", 0.0, 0.8333, 0.3519], ["N", 1.0, 0.3333, 0.3519], ["H", 0.3333, 1.0, 0.3308], ["H", 0.1667, 0.1667, 0.3308], ["H", 0.3333, 0.5, 0.3308], ["H", 0.5, 0.8333, 0.3308], ["H", 0.6667, 0.6667, 0.3308], ["H", 0.6667, 0.1667, 0.3308], ["H", 0.8333, 0.5, 0.3308], ["H", 0.0, 0.8333, 0.3308], ["H", 1.0, 0.3333, 0.3308], ["Ga", 0.0038, 0.5058, 0.9999], ["Ga", 0.1658, 0.8341, 0.9988], ["Ga", 0.9962, 0.9911, 0.0025], ["Ga", 0.1603, 0.3302, 0.997], ["Ga", 0.3297, 0.6653, 0.9984], ["Ga", 0.3368, 0.1748, 0.9977], ["Ga", 0.497, 0.5028, 0.9985], ["Ga", 0.6699, 0.836, 0.0072], ["Ga", 0.4941, 0.9961, 0.0015], ["Ga", 0.6753, 0.3326, 0.0014], ["Ga", 0.8335, 0.6647, 0.0006], ["Ga", 0.8332, 0.1656, 0.9996], ["N", 0.1704, 0.6721, 0.0136], ["N", 0.3301, 0.0039, 0.0127], ["N", 0.1653, 0.1659, 0.012], ["N", 0.3276, 0.4961, 0.012], ["N", 0.499, 0.8306, 0.0136], ["N", 0.5062, 0.3389, 0.0121], ["N", 0.6659, 0.6666, 0.0136], ["N", 0.8343, 0.0034, 0.0151], ["N", 0.6659, 0.1613, 0.0139], ["N", 0.8368, 0.5011, 0.0144], ["N", 0.0001, 0.8278, 0.0145], ["N", 0.9979, 0.3335, 0.0126], ["Ga", 0.1671, 0.6678, 0.0533], ["Ga", 0.3316, 0.0007, 0.053], ["Ga", 0.1677, 0.1679, 0.0527], ["Ga", 0.3318, 0.499, 0.0525], ["Ga", 0.4978, 0.8325, 0.0542], ["Ga", 0.5006, 0.3339, 0.0528], ["Ga", 0.6664, 0.6646, 0.0542], ["Ga", 0.8348, 0.0024, 0.055], ["Ga", 0.6671, 0.1661, 0.0538], ["Ga", 0.8345, 0.5002, 0.0539], ["Ga", 0.0007, 0.832, 0.054], ["Ga", 0.0004, 0.3338, 0.0529], ["N", 0.0, 0.5, 0.0669], ["N", 0.1667, 0.8333, 0.0669], ["N", 0.0, 0.0, 0.0669], ["N", 0.1667, 0.3333, 0.0669], ["N", 0.3333, 0.6667, 0.0669], ["N", 0.3333, 0.1667, 0.0669], ["N", 0.5, 0.5, 0.0669], ["N", 0.6667, 0.8333, 0.0669], ["N", 0.5, 0.0, 0.0669], ["N", 0.6667, 0.3333, 0.0669], ["N", 0.8333, 0.6667, 0.0669], ["N", 0.8333, 0.1667, 0.0669], ["Ga", 0.0, 0.5, 0.1073], ["Ga", 0.1667, 0.8333, 0.1073], ["Ga", 0.0, 0.0, 0.1073], ["Ga", 0.1667, 0.3333, 0.1073], ["Ga", 0.3333, 0.6667, 0.1073], ["Ga", 0.3333, 0.1667, 0.1073], ["Ga", 0.5, 0.5, 0.1073], ["Ga", 0.6667, 0.8333, 0.1073], ["Ga", 0.5, 0.0, 0.1073], ["Ga", 0.6667, 0.3333, 0.1073], ["Ga", 0.8333, 0.6667, 0.1073], ["Ga", 0.8333, 0.1667, 0.1073], ["N", 0.1667, 0.6667, 0.1206], ["N", 0.3333, 1.0, 0.1206], ["N", 0.1667, 0.1667, 0.1206], ["N", 0.3333, 0.5, 0.1206], ["N", 0.5, 0.8333, 0.1206], ["N", 0.5, 0.3333, 0.1206], ["N", 0.6667, 0.6667, 0.1206], ["N", 0.8333, 1.0, 0.1206], ["N", 0.6667, 0.1667, 0.1206], ["N", 0.8333, 0.5, 0.1206], ["N", 0.0, 0.8333, 0.1206], ["N", 1.0, 0.3333, 0.1206], ["Ga", 0.1667, 0.6667, 0.161], ["Ga", 0.3333, 1.0, 0.161], ["Ga", 0.1667, 0.1667, 0.161], ["Ga", 0.3333, 0.5, 0.161], ["Ga", 0.5, 0.8333, 0.161], ["Ga", 0.5, 0.3333, 0.161], ["Ga", 0.6667, 0.6667, 0.161], ["Ga", 0.8333, 1.0, 0.161], ["Ga", 0.6667, 0.1667, 0.161], ["Ga", 0.8333, 0.5, 0.161], ["Ga", 0.0, 0.8333, 0.161], ["Ga", 1.0, 0.3333, 0.161], ["N", 0.0, 0.5, 0.1742], ["N", 0.1667, 0.8333, 0.1742], ["N", 0.0, 0.0, 0.1742], ["N", 0.1667, 0.3333, 0.1742], ["N", 0.3333, 0.6667, 0.1742], ["N", 0.3333, 0.1667, 0.1742], ["N", 0.5, 0.5, 0.1742], ["N", 0.6667, 0.8333, 0.1742], ["N", 0.5, 0.0, 0.1742], ["N", 0.6667, 0.3333, 0.1742], ["N", 0.8333, 0.6667, 0.1742], ["N", 0.8333, 0.1667, 0.1742], ["Ga", 0.0, 0.5, 0.2147], ["Ga", 0.1667, 0.8333, 0.2147], ["Ga", 0.0, 0.0, 0.2147], ["Ga", 0.1667, 0.3333, 0.2147], ["Ga", 0.3333, 0.6667, 0.2147], ["Ga", 0.3333, 0.1667, 0.2147], ["Ga", 0.5, 0.5, 0.2147], ["Ga", 0.6667, 0.8333, 0.2147], ["Ga", 0.5, 0.0, 0.2147], ["Ga", 0.6667, 0.3333, 0.2147], ["Ga", 0.8333, 0.6667, 0.2147], ["Ga", 0.8333, 0.1667, 0.2147], ["N", 0.1667, 0.6667, 0.2279], ["N", 0.3333, 1.0, 0.2279], ["N", 0.1667, 0.1667, 0.2279], ["N", 0.3333, 0.5, 0.2279], ["N", 0.5, 0.8333, 0.2279], ["N", 0.5, 0.3333, 0.2279], ["N", 0.6667, 0.6667, 0.2279], ["N", 0.8333, 1.0, 0.2279], ["N", 0.6667, 0.1667, 0.2279], ["N", 0.8333, 0.5, 0.2279], ["N", 0.0, 0.8333, 0.2279], ["N", 1.0, 0.3333, 0.2279], ["H", 0.3333, 1.0, 0.249], ["H", 0.1667, 0.1667, 0.249], ["H", 0.3333, 0.5, 0.249], ["H", 0.5, 0.8333, 0.249], ["H", 0.6667, 0.6667, 0.249], ["H", 0.6667, 0.1667, 0.249], ["H", 0.8333, 0.5, 0.249], ["H", 0.0, 0.8333, 0.249], ["H", 1.0, 0.3333, 0.249], ["Mg", 0.4509, 0.6554, 0.8252], ["O", 0.2252, 0.8229, 0.7139], ["O", 0.3013, 0.8268, 0.9068], ["O", 0.8483, 0.6716, 0.6166], ["La", 0.8084, 0.2213, 0.8351], ["La", 0.7299, 0.9417, 0.7803], ["O", 0.2974, 0.567, 0.7492], ["O", 0.6308, 0.8086, 0.9174], ["Mg", 0.9223, 0.7809, 0.6875], ["O", 0.1713, 0.3098, 0.6194], ["O", 0.1484, 0.6991, 0.8471], ["O", 0.584, 0.1477, 0.9137], ["Mg", 0.0265, 0.8365, 0.635], ["O", 0.8688, 0.6252, 0.8218], ["La", 0.5868, 0.9532, 0.8914], ["O", 0.42, 0.0079, 0.8571], ["O", 0.565, 0.8571, 0.7456], ["O", 0.9872, 0.1809, 0.6614], ["O", 0.8267, 0.1714, 0.6188], ["La", 0.2285, 0.5733, 0.879], ["O", 0.7967, 0.3936, 0.6731], ["O", 0.258, 0.5027, 0.8336], ["O", 0.6262, 0.0577, 0.806], ["O", 0.3666, 0.7575, 0.803], ["Mg", 0.177, 0.6055, 0.8151], ["O", 0.0888, 0.9707, 0.6683], ["O", 0.6031, 0.5967, 0.7418], ["La", 0.6447, 0.4496, 0.6989], ["O", 0.9248, 0.129, 0.7613], ["La", 0.9129, 0.5936, 0.8694], ["La", 0.6439, 0.4521, 0.9396], ["O", 0.9348, 0.9405, 0.9675], ["O", 0.4813, 0.1949, 0.6755], ["O", 0.2601, 0.9782, 0.778], ["Mg", 0.4912, 0.668, 0.761], ["O", 0.4941, 0.7788, 0.8573], ["Mg", 0.2352, 0.8658, 0.8716], ["La", 0.956, 0.8109, 0.9331], ["O", 0.2657, 0.2146, 0.8697], ["O", 0.8179, 0.6431, 0.9634], ["O", 0.7284, 0.6838, 0.6714], ["O", 0.9856, 0.4022, 0.8117], ["O", 0.1829, 0.8383, 0.6167], ["Mg", 0.1888, 0.6924, 0.9411], ["La", 0.3504, 0.0274, 0.934], ["La", 0.9316, 0.1293, 0.706], ["O", 0.5044, 0.3879, 0.9012], ["O", 0.1605, 0.1578, 0.7193], ["La", 0.2821, 0.0452, 0.6985], ["O", 0.8282, 0.1434, 0.9605], ["O", 0.3804, 0.5563, 0.9084], ["O", 0.589, 0.7075, 0.7957], ["O", 0.8666, 0.6228, 0.716], ["O", 0.5015, 0.5262, 0.9607], ["O", 0.0924, 0.3407, 0.898], ["La", 0.0688, 0.3812, 0.766], ["Mg", 0.9789, 0.1056, 0.9488], ["Mg", 0.0108, 0.338, 0.6375], ["Mg", 0.8183, 0.0109, 0.6394], ["La", 0.6496, 0.5363, 0.8017], ["O", 0.8491, 0.8772, 0.7167], ["Mg", 0.8513, 0.5151, 0.6376], ["O", 0.3379, 0.6843, 0.9614], ["O", 0.0371, 0.5319, 0.963], ["Mg", 0.1543, 0.6625, 0.6355], ["O", 0.1608, 0.8402, 0.96], ["O", 0.9966, 0.4919, 0.6169], ["Mg", 0.4653, 0.9099, 0.8287], ["O", 0.3236, 0.6676, 0.6187], ["O", 0.6809, 0.8407, 0.6192], ["La", 0.6212, 0.7818, 0.6996], ["La", 0.6529, 0.1814, 0.6537], ["O", 0.4664, 0.2621, 0.734], ["Mg", 0.6578, 0.1411, 0.9503], ["La", 0.2744, 0.3047, 0.8239], ["La", 0.5026, 0.249, 0.8648], ["O", 0.786, 0.6324, 0.9034], ["O", 0.5165, 0.5199, 0.6181], ["La", 0.9594, 0.3679, 0.9317], ["O", 0.005, 0.359, 0.7216], ["O", 0.5216, 0.5221, 0.8409], ["La", 0.2941, 0.7926, 0.7578], ["O", 0.8064, 0.0661, 0.8667], ["O", 0.3567, 0.2057, 0.9599], ["Mg", 0.9061, 0.5096, 0.7955], ["O", 0.0685, 0.0601, 0.9183], ["O", 0.0061, 0.6825, 0.6609], ["O", 0.7156, 0.3238, 0.9645], ["O", 0.7472, 0.3557, 0.8595], ["La", 0.0673, 0.846, 0.814], ["O", 0.9868, 0.9853, 0.6178], ["O", 0.0735, 0.0635, 0.8201], ["La", 0.2749, 0.3165, 0.9202], ["La", 0.342, 0.5068, 0.6471], ["Mg", 0.8155, 0.7224, 0.7429], ["La", 0.0965, 0.0584, 0.7642], ["La", 0.024, 0.0607, 0.8712], ["O", 0.6805, 0.3424, 0.6191], ["La", 0.5175, 0.185, 0.7763], ["O", 0.4478, 0.5112, 0.6892], ["O", 0.0506, 0.8616, 0.8684], ["O", 0.23, 0.2993, 0.7754], ["Mg", 0.478, 0.6716, 0.9413], ["Mg", 0.1059, 0.1267, 0.6435], ["O", 0.7257, 0.3895, 0.7801], ["La", 0.5871, 0.6296, 0.8836], ["O", 0.4721, 0.2828, 0.813], ["O", 0.1227, 0.2997, 0.9592], ["O", 0.0882, 0.6355, 0.7803], ["O", 0.0459, 0.5774, 0.9069], ["La", 0.0397, 0.5668, 0.6989], ["O", 0.8999, 0.8304, 0.7771], ["O", 0.4886, 0.9965, 0.9641], ["La", 0.3443, 0.3886, 0.7299], ["O", 0.7081, 0.9946, 0.6756], ["O", 0.1446, 0.5115, 0.6623], ["Mg", 0.6896, 0.6779, 0.6322]]}, "definitions": "The barrier for holes is the channel's valence edge less the insulator's, and that for electrons is the insulator's conduction edge less the channel's. By our own rule, the glass's valence edge passes over one filled level for every 20 anions, which in oxides usually puts it 0.2 to 0.7 eV under the highest, and with nitrogen can put it further. Its conduction edge passes over up to as many empty levels that are spread over fewer than ten atoms.", "run_times": ["r²SCAN and HSE06 on the channel's crystal (4 atoms): 11 s on 16 vCPUs (Intel Xeon).", "melt, quench and vibrations of the glass with PET-MAD, 6 runs (99 atoms): 1,630 to 2,164 s each on 4 vCPUs (AMD EPYC).", "r²SCAN relaxation of the glass in the DFT code, 6 runs (99 atoms): 138 to 864 s each on 16 vCPUs (AMD EPYC, Intel Xeon).", "levels of the glass in the DFT code, once with HSE06 and twice with dielectric-dependent PBE0, 6 runs (99 atoms): 284 to 482 s each on 16 vCPUs (AMD EPYC, Intel Xeon).", "melt and quench of the insulator on the channel with PET-MAD, 10 runs (285 atoms): 633 to 2,396 s each on 16 vCPUs (AMD EPYC, Intel Xeon).", "r²SCAN relaxation of the stack in the DFT code, 10 runs (375 atoms): 370 to 866 s each on 16 vCPUs (AMD EPYC, Intel Xeon)."]}